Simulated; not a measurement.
{"formula": "Ge", "crystal": "Ge", "space_group": "Fd-3m", "property": "the lattice thermal conductivity of a pure crystal", "method": {"programs": "VASP 6.6.1 for the forces, phono3py 4.13 for three-phonon scattering and the Boltzmann equation, FourPhonon 1.3 for four-phonon scattering, and our own scripts for the sum over the three lowest branches, isotope scattering (by Tamura's formula), relaxations and force constants", "steps": ["The pure crystal was relaxed in each method, at 0 K and with no thermal expansion. HSE06's was relaxed in r²SCAN with the hybrid's change in the forces and stress added, as found in a supercell of 64 atoms.", "Its harmonic force constants come from moving each atom by ±0.02 Å, in r²SCAN in a supercell of 216 atoms. HSE06's and PBEsol's are those, plus the method's own difference from r²SCAN in 64 atoms. Each supercell has one k-point, away from Γ, and a cutoff of 420 eV. The host's Ge has its d shell in the PAW core.", "Its third- and fourth-order constants were fitted to the forces in small, randomly shaken supercells, in r²SCAN and in PBEsol. HSE06 has no fit of its own. It takes r²SCAN's, with the third order multiplied by 1.01, the ratio of the two methods' cubic forces in one shaken supercell.", "The conductivity is the lattice's alone, with three-phonon, four-phonon and natural isotope scattering, and is a mean over directions unless one is named. Relaxation times were summed over a mesh of 29,791 wavevectors, except in the three lowest branches, which our own script summed over 6,000 distinct ones that crowd towards Γ. There the three- and four-phonon rates are interpolated, with the three-phonon ones near Γ calculated on meshes two and four times as fine. For longer waves than were calculated, both are taken to fall as the square of the frequency. What the full solution of the Boltzmann equation adds to the relaxation times' result was taken from a mesh of 9,261 wavevectors, and the tunnelling between branches was added."], "known_error": "Against measurements on 12 pure diamond, zincblende and wurtzite crystals at 300 K, the conductivity is typically off by 6% in r²SCAN, 7% in HSE06 and 8% in PBEsol, and ten are within 20% in every method. CdTe and ZnTe are 22 to 64% too high, though those samples conduct about a quarter less than handbooks give. No oxide, and no other structure, was among them. "}, "results": {"r²SCAN": {"mean_conductivity_W_per_m_K": {"200 K": 90.7, "300 K": 57.9, "400 K": 42.4, "600 K": 27.0}, "at_300_K_W_per_m_K": {"with no isotope scattering": 65.6, "with boundaries that limit free paths to 20 nm": 8.64, "with boundaries that limit free paths to 100 nm": 19.9, "with boundaries that limit free paths to 1000 nm": 37.5}, "below_which_10_50_and_90_percent_of_the_heat_is_carried_by_relaxation_times_at_300_K": {"frequency_THz": [0.44, 1.7, 4.2], "free_path_nm": [28, 270]}, "highest_phonon_THz": 8.96, "the_three_speeds_of_sound_averaged_over_directions_km_per_s": [2.9, 3.26, 5.27]}, "HSE06": {"mean_conductivity_W_per_m_K": {"200 K": 99.6, "300 K": 63.6, "400 K": 46.5, "600 K": 29.7}, "at_300_K_W_per_m_K": {"with no isotope scattering": 72.5, "with boundaries that limit free paths to 20 nm": 8.86, "with boundaries that limit free paths to 100 nm": 20.7, "with boundaries that limit free paths to 1000 nm": 39.8}, "below_which_10_50_and_90_percent_of_the_heat_is_carried_by_relaxation_times_at_300_K": {"frequency_THz": [0.43, 1.7, 4.2], "free_path_nm": [29, 320]}, "highest_phonon_THz": 9.15, "the_three_speeds_of_sound_averaged_over_directions_km_per_s": [2.93, 3.29, 5.31]}, "PBEsol": {"mean_conductivity_W_per_m_K": {"200 K": 77.1, "300 K": 48.4, "400 K": 35.0, "600 K": 21.8}, "at_300_K_W_per_m_K": {"with no isotope scattering": 53.9, "with boundaries that limit free paths to 20 nm": 7.3, "with boundaries that limit free paths to 100 nm": 16.0, "with boundaries that limit free paths to 1000 nm": 30.3}, "below_which_10_50_and_90_percent_of_the_heat_is_carried_by_relaxation_times_at_300_K": {"frequency_THz": [0.39, 1.4, 3.6], "free_path_nm": [25, 370]}, "highest_phonon_THz": 8.71, "the_three_speeds_of_sound_averaged_over_directions_km_per_s": [2.67, 3.04, 5.04]}}, "structure": {"cell_in_Å": {"r²SCAN": {"a": 5.68}, "HSE06": {"a": 5.675}, "PBEsol": {"a": 5.701}}, "sites_in_r²SCAN": [["Ge", "8a", 0.125, 0.125, 0.125]], "origin_choice": 2, "starting_structure": "a measured one from the Crystallography Open Database"}, "notes": ["The pure crystal's band gap closes, or nearly so, at Γ in PBEsol. The supercells' k-points avoid Γ, and have a gap."], "run_times": ["r²SCAN relaxation of the host in VASP (2 atoms): 73 s on 16 vCPUs (AMD EPYC).", "r²SCAN single point of the host's supercell in VASP, 36 runs (64 to 216 atoms): 32 to 440 s each on 32 vCPUs (AMD EPYC, Intel Xeon).", "r²SCAN force constants of the host in VASP, 2 runs (216 atoms): 1,095 to 1,983 s each on 32 vCPUs (AMD EPYC).", "the choice of shaken supercells: 2 s on 4 vCPUs (AMD EPYC).", "r²SCAN forces in a shaken supercell of the host in VASP, 36 runs (16 to 32 atoms): 63 to 394 s each on 16 vCPUs (AMD EPYC, Intel Xeon).", "the fit of the host's anharmonic force constants, 2 runs: 3 to 4 s each on 16 vCPUs (AMD EPYC).", "three-phonon and isotope scattering in phono3py, 3 runs: 468 to 479 s each on 16 vCPUs (AMD EPYC).", "four-phonon scattering in FourPhonon, 12 runs: 16 to 38 s each on 16 vCPUs (AMD EPYC).", "three-phonon scattering near Γ, on finer meshes, in phono3py, 9 runs: 75 to 216 s each on 16 vCPUs (AMD EPYC, Intel Xeon).", "the pure crystal's Boltzmann equation in phono3py, 3 runs: 137 to 210 s each on 16 vCPUs (AMD EPYC, Intel Xeon).", "HSE06 single point of the host's supercell in VASP, 20 runs (64 atoms): 113 to 277 s each on 32 vCPUs (AMD EPYC, Intel Xeon).", "r²SCAN relaxation of the host, with the hybrid's change in its forces and stress added, in VASP, 2 runs (2 atoms): 34 to 71 s each on 16 vCPUs (AMD EPYC).", "HSE06 force constants of the host in VASP, 2 runs (64 atoms): 445 to 701 s each on 32 vCPUs (AMD EPYC).", "r²SCAN force constants of the host in VASP, 2 runs (64 atoms): 268 to 470 s each on 16 vCPUs (AMD EPYC).", "PBEsol relaxation of the host in VASP (2 atoms): 33 s on 16 vCPUs (AMD EPYC).", "PBEsol single point of the host's supercell in VASP, 3 runs (64 atoms): 17 to 19 s each on 32 vCPUs (AMD EPYC).", "PBEsol force constants of the host in VASP, 2 runs (64 atoms): 109 to 112 s each on 16 vCPUs (AMD EPYC).", "PBEsol forces in a shaken supercell of the host in VASP, 36 runs (16 to 32 atoms): 29 to 119 s each on 16 vCPUs (AMD EPYC, Intel Xeon)."]}